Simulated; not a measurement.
{"formula": "TiAg", "space_group": "P4/nmm", "property": "relaxed structure and ground state", "method": {"name": "r²SCAN0", "program": "dft", "in_general": "The crystal is relaxed with density functional theory in a plane-wave PAW code, using r²SCAN0, a hybrid of r²SCAN with a quarter of exact exchange, with spin. DFT starts from a learned potential's guess (PET-MAD or PET-OMat) where that lies near the starting structure, and from the starting structure too where the guess goes far. A few collinear magnetic orders are tried wherever a moment survives, and the relaxation keeps the starting symmetry unless such an order lowers it. All this is at 0 K, for perfectly ordered crystals, without zero-point energy, spin–orbit coupling, a Hubbard U or long-range dispersion forces. Here r²SCAN relaxes each crystal first and searches its magnetic orders. r²SCAN0 then relaxes it again on a coarser k-mesh, and its energy is corrected to the usual mesh by the change that r²SCAN shows between the two. In HSE06, where we tested it, that leaves an error of about 2 meV per atom in an insulator, and up to 20 in a metal. Where both functionals give a crystal no moments and a gap of over 0.15 eV, and r²SCAN shows that the coarser mesh displaces its structure, that is corrected in the same way."}, "notes": ["r²SCAN0 began from r²SCAN's result, and ran on a coarser k-mesh. Its energy is corrected to the usual mesh by the change that r²SCAN shows between the two, which in a metal leaves it uncertain by 5 to 20 meV per atom."], "structure": {"origin_choice": 2, "cell": {"a": 2.892, "c": 8.167}, "sites": [["Ti", "2c", 0.25, 0.25, 0.1136], ["Ag", "2c", 0.25, 0.25, 0.6277]], "relaxed_in": "r²SCAN0", "starting_structure": "a calculated one from the Materials Project", "before_relaxation": {"space_group": "P4/nmm", "origin_choice": 2, "cell": {"a": 2.904, "c": 8.133}, "sites": [["Ti", "2c", 0.25, 0.25, 0.1165], ["Ag", "2c", 0.25, 0.25, 0.6267]]}}, "values": {"volume_Å3_per_atom": 17.07, "density_g_per_cm3": 7.57, "formation_energy_eV_per_atom": -0.006, "band_gap_eV": 0.0, "magnetic_order": "none"}, "notes_on_the_results": {"notes": ["Relaxed TiAg: space group P4/nmm, 4 atoms in the primitive cell, 17.07 Å³ per atom, 7.57 g/cm³", "Neighbours: Ti has 8 Ti (4 at 2.76 and 4 at 2.89 Å) and 4 Ag at 2.94 Å [cuboctahedron]. Ag has 8 Ag (4 at 2.89 and 4 at 2.92 Å) and 4 Ti at 2.94 Å [cuboctahedron].", "Formation energy: −0.006 eV per atom, from ω-Ti (space group P6/mmm, ferrimagnetic in the lowest state that our search found in r²SCAN0, unlike the real metal; r²SCAN0 puts this form 99 meV per atom lower than hcp Ti) and fcc Ag (space group Fm-3m).", "Magnetism: no moments. No lower state with moments came from a search in r²SCAN, or from a start with high spins in r²SCAN0.", "r²SCAN had relaxed the crystal to 17.13 Å³ per atom.", "Band gap (r²SCAN0): none, so it is a metal."]}, "run_times": {"this_calculation": ["r²SCAN single point, 6 runs (4 atoms): from 5 s (432 k-points, light settings) to 13 s (3,072 k-points) on 4 vCPUs (AMD EPYC), summing to 42 s.", "r²SCAN relaxation (4 atoms, 588 k-points, 6 steps): 11 s on 4 vCPUs (AMD EPYC).", "r²SCAN relaxation (4 atoms, 3,072 k-points, 6 steps): 14 s on 16 vCPUs (AMD EPYC).", "r²SCAN0 single point, 3 runs (4 atoms, 432 k-points): from 36 s to 8.9 min (spin-polarised) on 16 vCPUs, summing to 12 min.", "r²SCAN0 relaxation (4 atoms, 432 k-points, 5 steps): 6.6 min on 16 vCPUs (Intel Xeon).", "Together these used 5.0 vCPU-hours."]}}